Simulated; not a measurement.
{"formula": "SO3", "space_group": "P2_1/c", "property": "Bader charges", "method": {"name": "r²SCAN+rVV10, with Bader's analysis of the density", "program": "our DFT code", "known_error": "In our tests on over 100 crystals, our DFT code's and VASP's mean charges of an element differed by 0.01 e in the median, and by about 0.3 e at most, in perchlorates, where our DFT code's match a calculation with all the electrons."}, "notes": ["Sites are numbered by element in the order of the structure's list, and are given only where an element's atoms differ by 0.05 e or more.", "A Bader charge is not an oxidation state: in a salt it's usually smaller, and in an alloy it also counts how the atoms share the space.", "Our own script averages the atoms' charges, and gives any maximum of the density on a bond between two like atoms of a non-metal or metalloid to those atoms.", "The remaining notes are on the crystal's structure and ground state.", "The gap in r²SCAN+rVV10 is typically 20 to 30% too narrow, by our tests."], "values": {"mean_charges_e": {"S": 3.85, "O": -1.28}, "charges_of_unlike_sites_e": {"O1": -1.25, "O2": -1.3, "O3": -1.3}, "mean_basin_volumes_Å3": {"S": 4.2, "O": 15.5}}, "structure": {"cell": {"a": 6.062, "b": 4.03, "c": 8.85, "beta": 109.95}, "sites": [["S", "4e", 0.1807, 0.024, 0.295], ["O", "4e", 0.0029, 0.2268, 0.6645], ["O", "4e", 0.2868, 0.1961, 0.4403], ["O", "4e", 0.2977, 0.6472, 0.7059]], "relaxed_in": "r²SCAN+rVV10", "starting_structure": "a measured one from the Crystallography Open Database"}, "ground_state": {"method": "r²SCAN+rVV10", "program": "our DFT code", "energy_above_hull_meV_per_atom": 0, "magnetic_order": "none"}, "notes_on_the_results": {"notes": ["The remaining notes are on the crystal's structure and ground state.", "Its volume ends 8% smaller than in the measured structure from which it began. The calculation leaves out thermal and zero-point expansion."]}, "run_times": {"this_property": ["Our DFT code, r²SCAN+rVV10 single point with Bader charges (16 atoms, 200 k-points): 12 s on 16 vCPUs (AMD EPYC)."]}}